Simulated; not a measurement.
{"material": "amorphous SiO₂/largely crystalline HfO₂ with an oxide layer of 75% Mo and 25% Dy", "family": "dipole layers between amorphous silica and largely crystalline hafnia", "design": {"dopant": "Mo", "codopant": "Dy", "share": 25}, "added_cations_1e14_per_cm2": {"Dy": 1.81, "Mo": 5.44}, "method": "Learned potentials made this structure. NEP89 quenched the two films, and PET-MAD relaxed them, and then, with every mass set to 25 u, melted the middle of the stack at 5000 K, held it at 3200 K for 4.5 ps, cooled it to 1400 K in 9 ps and then to 100 K, and relaxed it. r²SCAN in our DFT code at 500 eV (PAW, Γ point, dipole correction) then relaxed it for up to 12 steps, towards 0.12 eV/Å. Atoms tagged 0 stayed where the potentials put them, and those tagged 2 moved as one body. The undoped stacks' and crystalline oxides' values were calculated beforehand in our DFT code, with the same PAW files. A threshold shift is the vacuum step of a blank, which is the same stack with a layer of HfO₂, less this stack's. The learned potential is poor for open 4f shells, so it melted Y in place of Dy, and only the DFT relaxation tells the two apart. There Dy is trivalent, with its 4f electrons held in the core, so their levels are left out of the gap.", "check_against_measurements": "This method missed its check: for six elements, differences between mean shifts were 0.32 V off, where 0.25 was allowed and predicting no change gives 0.44. That supports a large change's direction, and not its size. The other quantities are unchecked. Measured with Dy alone, in other stacks: about −0.25 V from a 1 nm cap, of which an unknown share reached the interface (Van Elshocht et al., Journal of Vacuum Science and Technology B 27, 209, 2009). No measured shift was compared for Mo.", "limits": "There is no silicon channel, gate metal or fixed charge, and the layer was put at the interface by hand. The potentials have no explicit long-range electrostatics. PET-MAD's energies favour large dipoles more than r²SCAN's do, so it probably exaggerates differences between layers. The slab's free faces can set its gap. The melt's height is fixed by an assumed volume for each oxide, which the added thickness mostly repeats.", "note": "This is one small glass. Its step scatters from glass to glass by 0.6 to 1.2 V, depending on the layer, so only the mean of many is a prediction. A state's shares are as our DFT code divides it among the atoms, and another division would give other shares.", "caution": "Some of these results are doubtful; see the notes after them.", "zero_of_the_shifts": "The blank only adds HfO₂ to HfO₂, which should shift nothing, yet its vacuum step lies 0.26 ± 0.05 V from that of the stack with no layer, for an unknown cause. So the zero of these shifts is unsure by about that much, and those from the blank were mostly more negative than the measured ones. This layer's mean shift is negative from the blank and positive from the stack with no layer, so the calculation doesn't show which way it moves a threshold.", "threshold_shift_of_all_cells_V": {"mean": -0.153, "standard_error": 0.077, "cells": 123, "mean_from_the_stack_with_no_layer": 0.105}, "r2SCAN": {"vacuum_step_hafnia_less_silica_eV": -0.218, "slab_gap_eV": 2.025, "highest_filled_state_shares": {"O": 0.95, "Si": 0.0, "Hf": 0.05, "Mo": 0.0, "Dy": 0.0}, "lowest_empty_state_shares": {"O": 0.41, "Si": 0.02, "Hf": 0.0, "Mo": 0.56, "Dy": 0.01}, "threshold_shift_V": -1.405, "largest_force_left_eV_per_angstrom": 0.097, "dopants": {"Dy": {"effective_coordination_number": 5.15, "oxygen_bond_angstrom": 2.255, "share_of_its_oxygens_on_Si": 0.27, "share_of_its_oxygens_on_Hf": 0.36}, "Mo": {"effective_coordination_number": 4.01, "oxygen_bond_angstrom": 1.79, "share_of_its_oxygens_on_Si": 0.12, "share_of_its_oxygens_on_Hf": 0.52}}, "Si_O_Si_bridges": 45, "oxygens_on_one_Si": 6, "O_O_bonds": 0}, "structure_from_the_learned_potentials": {"cell_angstrom": [10.5, 10.5, 30.0], "elements": "O Si O Si O O O Si Si Si Si O O O O O O O Si O O O O O O O O Si Si O O O Si Si Si Si O O O O O Si O Si Si O O Si O O O Si Si Si O O Si O O O O O O O O O O Si Si O O Si O O O O Hf O Hf O Hf O O O O O O O Hf O O O O Hf O Hf Hf Hf Hf Hf O O O O O O O O Hf Hf O O O O O O O O Hf Hf O O Hf O Hf O O Hf O Hf O Hf O O Hf O Hf O Hf Hf O Hf O O O O O O O Mo Mo Mo O O O O Dy Mo O O Mo O O O O O Dy O O Mo O O O", "tags": "11100011011101111000110011011101001011001111000111100000000100000100000112211211111112122112122122112222121111211122211212222222211211212212112211111111111111111111111111111", "positions_angstrom": [[9.704, 4.803, 16.432], [5.19, 5.428, 12.405], [3.766, 2.202, 10.252], [8.991, 2.382, 6.187], [5.299, 9.043, 7.086], [9.316, 6.219, 5.101], [0.803, 9.0, 11.999], [7.481, 10.184, 11.105], [4.609, 7.704, 7.669], [0.851, 5.408, 10.07], [4.976, 3.369, 10.203], [3.288, 8.679, 11.225], [9.418, 9.768, 7.449], [8.881, 9.9, 11.874], [7.342, 5.849, 10.002], [1.905, 6.705, 10.024], [4.39, 4.778, 9.518], [3.86, 3.095, 7.975], [1.38, 1.75, 6.546], [6.755, 5.609, 5.094], [1.547, 8.722, 18.353], [4.4, 7.528, 9.265], [10.026, 8.776, 5.1], [5.055, 3.831, 5.835], [6.263, 2.778, 9.391], [7.987, 0.925, 10.133], [8.08, 2.36, 7.541], [3.396, 7.208, 10.518], [0.358, 4.272, 13.008], [0.607, 5.052, 11.619], [10.437, 7.407, 7.299], [0.678, 2.694, 12.948], [5.292, 5.45, 5.767], [2.692, 6.386, 6.118], [2.848, 1.17, 9.274], [8.342, 5.941, 8.727], [6.492, 6.439, 12.274], [9.903, 5.602, 9.319], [0.071, 2.704, 6.46], [8.96, 0.892, 5.483], [1.784, 4.236, 9.394], [2.151, 9.759, 11.542], [1.022, 5.0, 14.284], [9.849, 8.715, 11.333], [9.948, 10.167, 5.95], [8.339, 5.241, 7.286], [8.464, 3.611, 5.268], [7.311, 1.664, 8.831], [6.98, 8.641, 10.721], [7.992, 8.759, 14.59], [5.404, 3.949, 11.645], [4.161, 2.634, 6.452], [5.199, 0.071, 7.601], [8.218, 5.172, 5.667], [0.951, 0.298, 5.948], [2.693, 2.35, 5.781], [10.4, 7.28, 5.668], [2.547, 5.174, 7.211], [3.906, 0.121, 8.58], [10.193, 8.793, 9.734], [8.208, 7.57, 8.568], [5.4, 6.366, 7.134], [3.919, 6.022, 5.084], [6.625, 0.3, 8.309], [1.715, 1.569, 8.11], [1.962, 0.323, 10.351], [4.995, 1.237, 6.475], [9.597, 8.398, 8.299], [3.162, 4.442, 8.539], [3.12, 7.67, 7.012], [1.366, 6.71, 5.266], [7.44, 7.084, 11.142], [7.824, 5.926, 20.92], [1.725, 9.738, 24.912], [1.726, 6.241, 24.916], [5.735, 1.094, 19.3], [3.92, 4.26, 20.89], [1.723, 2.738, 24.912], [10.051, 1.411, 17.291], [9.782, 4.762, 19.148], [4.191, 0.981, 20.69], [8.061, 2.294, 20.521], [4.667, 4.774, 19.076], [2.737, 7.048, 20.282], [7.063, 3.408, 15.097], [4.13, 4.491, 22.902], [1.322, 0.473, 16.73], [9.379, 4.496, 22.901], [2.875, 7.989, 24.488], [2.852, 1.406, 18.863], [3.264, 9.721, 19.909], [9.383, 7.988, 22.903], [0.079, 6.512, 21.332], [2.872, 0.989, 24.485], [6.65, 0.991, 23.099], [1.433, 4.392, 16.14], [0.289, 9.739, 23.383], [5.54, 6.24, 23.387], [4.538, 8.139, 20.578], [8.495, 7.865, 20.891], [9.376, 0.995, 22.9], [1.405, 4.491, 23.098], [9.416, 9.743, 24.851], [9.414, 2.743, 24.852], [5.118, 6.106, 21.231], [9.418, 6.24, 24.858], [2.505, 2.842, 15.32], [5.656, 2.942, 17.366], [0.973, 7.989, 20.298], [8.826, 4.182, 20.794], [6.654, 4.492, 23.096], [7.858, 6.243, 17.928], [0.025, 2.837, 21.2], [9.711, 7.664, 19.268], [4.126, 0.99, 22.902], [6.977, 6.24, 24.915], [4.167, 9.741, 24.86], [2.78, 2.498, 21.085], [6.303, 6.055, 19.372], [8.121, 0.991, 24.484], [5.264, 9.86, 21.368], [4.167, 6.238, 24.856], [8.126, 7.99, 24.486], [1.41, 7.99, 23.096], [2.872, 4.488, 24.486], [6.973, 2.742, 24.913], [6.657, 7.989, 23.098], [5.536, 2.742, 23.386], [6.976, 9.739, 24.913], [9.334, 0.782, 20.841], [7.137, 4.136, 19.348], [5.538, 9.739, 23.387], [9.82, 7.476, 16.403], [0.303, 9.642, 21.26], [0.287, 2.741, 23.383], [2.26, 4.534, 19.637], [8.124, 4.491, 24.486], [1.401, 0.99, 23.096], [1.376, 2.74, 19.622], [0.289, 6.241, 23.386], [5.273, 2.8, 21.214], [3.109, 5.989, 18.411], [4.132, 7.996, 22.905], [4.163, 2.74, 24.855], [0.145, 9.764, 14.554], [4.874, 1.536, 14.158], [3.98, 6.241, 11.657], [5.085, 9.324, 14.088], [9.022, 7.322, 11.59], [2.499, 10.213, 18.01], [6.689, 2.472, 18.684], [9.377, 9.001, 15.534], [8.136, 1.963, 17.803], [7.996, 1.761, 13.153], [9.021, 10.189, 16.833], [2.829, 0.112, 12.822], [4.612, 3.62, 15.403], [4.772, 0.151, 13.143], [9.82, 2.131, 15.329], [4.859, 5.066, 13.907], [8.494, 2.932, 14.254], [9.187, 4.352, 13.313], [6.101, 0.249, 11.857], [0.813, 3.021, 17.604], [3.809, 9.811, 17.046], [8.134, 9.821, 20.82], [1.341, 1.268, 14.368], [3.303, 5.034, 16.611], [4.688, 7.263, 18.637], [9.628, 5.991, 17.718], [1.133, 5.998, 17.656], [6.591, 7.929, 20.094], [0.038, 1.06, 19.207]]}, "structure_after_r2SCAN": {"cell_angstrom": [10.5, 10.5, 30.0], "elements": "O Si O Si O O O Si Si Si Si O O O O O O O Si O O O O O O O O Si Si O O O Si Si Si Si O O O O O Si O Si Si O O Si O O O Si Si Si O O Si O O O O O O O O O O Si Si O O Si O O O O Hf O Hf O Hf O O O O O O O Hf O O O O Hf O Hf Hf Hf Hf Hf O O O O O O O O Hf Hf O O O O O O O O Hf Hf O O Hf O Hf O O Hf O Hf O Hf O O Hf O Hf O Hf Hf O Hf O O O O O O O Mo Mo Mo O O O O Dy Mo O O Mo O O O O O Dy O O Mo O O O", "tags": "11100011011101111000110011011101001011001111000111100000000100000100000112211211111112122112122122112222121111211122211212222222211211212212112211111111111111111111111111111", "positions_angstrom": [[9.679, 5.089, 16.399], [5.186, 5.462, 12.393], [3.781, 2.212, 10.249], [8.991, 2.382, 6.187], [5.299, 9.043, 7.086], [9.316, 6.219, 5.101], [0.818, 8.998, 11.985], [7.484, 10.207, 11.131], [4.609, 7.704, 7.669], [0.866, 5.441, 10.039], [4.986, 3.387, 10.201], [3.296, 8.7, 11.215], [9.418, 9.768, 7.449], [8.907, 9.927, 11.851], [7.351, 5.858, 10.004], [1.931, 6.729, 9.958], [4.401, 4.785, 9.495], [3.86, 3.095, 7.975], [1.38, 1.75, 6.546], [6.755, 5.609, 5.094], [1.617, 8.948, 18.29], [4.421, 7.548, 9.261], [10.026, 8.776, 5.1], [5.055, 3.831, 5.835], [6.264, 2.793, 9.376], [7.968, 0.947, 10.146], [8.08, 2.36, 7.541], [3.401, 7.234, 10.501], [0.377, 4.355, 12.972], [0.634, 5.141, 11.588], [10.437, 7.407, 7.299], [0.783, 2.802, 12.911], [5.292, 5.45, 5.767], [2.692, 6.386, 6.118], [2.853, 1.176, 9.279], [8.342, 5.941, 8.727], [6.488, 6.467, 12.259], [9.913, 5.617, 9.294], [0.071, 2.704, 6.46], [8.96, 0.892, 5.483], [1.784, 4.242, 9.387], [2.163, 9.776, 11.558], [0.985, 5.132, 14.241], [9.86, 8.73, 11.325], [9.948, 10.167, 5.95], [8.339, 5.241, 7.286], [8.464, 3.611, 5.268], [7.306, 1.667, 8.835], [6.988, 8.667, 10.722], [8.041, 9.034, 14.47], [5.411, 3.981, 11.637], [4.161, 2.634, 6.452], [5.199, 0.071, 7.601], [8.218, 5.172, 5.667], [0.951, 0.298, 5.948], [2.693, 2.35, 5.781], [10.4, 7.28, 5.668], [2.547, 5.174, 7.211], [3.906, 0.121, 8.58], [10.204, 8.791, 9.725], [8.208, 7.57, 8.568], [5.4, 6.366, 7.134], [3.919, 6.022, 5.084], [6.625, 0.3, 8.309], [1.715, 1.569, 8.11], [1.972, 0.337, 10.363], [4.995, 1.237, 6.475], [9.597, 8.398, 8.299], [3.162, 4.442, 8.539], [3.12, 7.67, 7.012], [1.366, 6.71, 5.266], [7.447, 7.108, 11.138], [7.808, 6.296, 20.878], [1.661, 10.084, 24.87], [1.662, 6.586, 24.874], [5.699, 1.408, 19.276], [3.873, 4.631, 20.84], [1.66, 3.084, 24.87], [10.028, 1.684, 17.288], [9.781, 5.084, 19.111], [4.133, 1.325, 20.658], [8.008, 2.632, 20.502], [4.647, 5.137, 19.04], [2.728, 7.338, 20.242], [7.054, 3.486, 15.031], [4.066, 4.837, 22.86], [1.307, 0.73, 16.736], [9.316, 4.842, 22.859], [2.812, 8.335, 24.446], [2.815, 1.707, 18.855], [3.182, 10.036, 19.909], [9.32, 8.334, 22.861], [0.042, 6.85, 21.279], [2.808, 1.335, 24.443], [6.587, 1.337, 23.057], [1.414, 4.636, 16.128], [0.226, 10.084, 23.341], [5.477, 6.586, 23.345], [4.528, 8.46, 20.53], [8.491, 8.229, 20.826], [9.313, 1.341, 22.858], [1.341, 4.837, 23.056], [9.352, 10.088, 24.809], [9.35, 3.089, 24.81], [5.099, 6.458, 21.188], [9.354, 6.586, 24.816], [2.509, 3.051, 15.361], [5.697, 3.305, 17.404], [0.97, 8.305, 20.258], [8.791, 4.547, 20.758], [6.591, 4.838, 23.054], [7.858, 6.565, 17.876], [-0.03, 3.185, 21.161], [9.72, 7.995, 19.201], [4.062, 1.336, 22.86], [6.913, 6.586, 24.873], [4.103, 10.087, 24.818], [2.729, 2.857, 21.065], [6.295, 6.404, 19.313], [8.058, 1.337, 24.442], [5.2, 10.203, 21.321], [4.103, 6.584, 24.814], [8.062, 8.335, 24.444], [1.346, 8.336, 23.054], [2.809, 4.834, 24.444], [6.91, 3.088, 24.871], [6.593, 8.335, 23.056], [5.473, 3.087, 23.344], [6.912, 10.085, 24.871], [9.289, 1.115, 20.81], [7.123, 4.489, 19.346], [5.474, 10.085, 23.345], [9.817, 7.754, 16.31], [0.228, 9.948, 21.206], [0.223, 3.087, 23.341], [2.234, 4.851, 19.551], [8.06, 4.837, 24.444], [1.337, 1.336, 23.054], [1.344, 3.07, 19.605], [0.225, 6.587, 23.344], [5.221, 3.156, 21.15], [3.094, 6.323, 18.332], [4.068, 8.342, 22.863], [4.1, 3.086, 24.813], [0.213, 9.991, 14.491], [4.811, 1.606, 14.188], [3.976, 6.256, 11.627], [5.076, 9.408, 14.175], [9.025, 7.342, 11.583], [2.509, 10.496, 18.001], [6.699, 2.781, 18.736], [9.398, 9.277, 15.457], [8.129, 2.248, 17.825], [8.04, 1.744, 13.189], [9.005, 10.488, 16.723], [2.845, 0.136, 12.828], [4.591, 3.783, 15.47], [4.771, 0.206, 13.188], [9.884, 2.368, 15.295], [4.849, 5.138, 13.892], [8.495, 3.01, 14.21], [9.195, 4.377, 13.199], [6.11, 0.263, 11.9], [0.774, 3.302, 17.572], [3.844, 10.162, 17.04], [8.078, 10.177, 20.769], [1.422, 1.436, 14.398], [3.295, 5.271, 16.572], [4.662, 7.608, 18.58], [9.622, 6.285, 17.676], [1.126, 6.295, 17.568], [6.576, 8.275, 20.025], [0.02, 1.368, 19.195]]}, "notes_on_the_results": {"known_limit": "Where our DFT code holds a lanthanide's 4f shell in the core, it uses pslibrary's PAW files with an added f projector. That projector was set by agreement with VASP, so a repeat in VASP isn't wholly independent. "}, "run_times": ["melt and quench of 2 cells with the learned potential PET-MAD, 64 runs (173 atoms): 3,286 to 8,444 s each on 4 vCPUs (AMD EPYC, Intel Xeon).", "r²SCAN relaxation in our DFT code, 126 runs (173 atoms): 131 to 970 s each on 16 vCPUs (AMD EPYC, Intel Xeon).", "HSE06 single point in our DFT code, 4 runs (173 atoms): 811 to 1,374 s each on 16 vCPUs (AMD EPYC, Intel Xeon)."]}